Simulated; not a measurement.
{"formula": "Pb3V4O3F19", "space_group": "Cc", "property": "orbital make-up of the electronic states", "method": {"name": "r²SCAN+U (U = 1 eV on V), with Löwdin's projections of the states", "program": "our DFT code", "known_error": "In our tests on eleven compounds of Cr to Ni, VASP's U, which acts on other orbitals than our DFT code's, gave the d states 1 to 9 points more of the valence edge, in one made the lowest empty state another band's, and moved the d states' centre up by up to 0.4 eV and the anion's p down by up to 0.6 in the five where those were compared, while another choice of orbitals often changes a share by 10 to 60% of itself."}, "notes": ["Our DFT code projects the states on free atoms' orbitals, made orthogonal by Löwdin's method, and our own script averages over energy, so counts and shares are approximate.", "A shell's centre is the mean energy of the middle 80% of its filled states, over all its element's atoms, and its marks are the means around their 10% and 90% points. Its count includes its share of the bonds, so a formally empty shell has one too.", "What a shell has below the lowest energy that is counted, as in the 2s bands of N, O and F, is left out, so its count can be short.", "Energies are from the valence-band top, and states are counted down to −12 eV, or −17 for Pb 6s. A shell may have gaps between its marks, so its centre is a mean and needn't be a level. Weight in a distant band can pull a mark far out, and the centre too.", "The U lowers the filled states of the shell that it acts on and raises the empty ones, so these figures depend on its size.", "The shares of the highest filled and the lowest empty state are means over any states that are degenerate with them. Those within 0.3 eV can differ, since a flatter band nearby can outweigh that state.", "The rest of the states lies in shells that aren't named, such as most elements' outer s, or in no orbital, as between the atoms. Most metals' empty p shells aren't projected on, so their neighbours' counts and shares take in part of that weight.", "These states are calculated without spin–orbit coupling, which would split Pb 6p.", "The remaining notes are on the crystal's structure and ground state.", "In our tests on five chlorides and bromides, the gap in r²SCAN with a U was up to 1.5 eV too narrow. We have tested no fluoride, whose gap may be several eV too narrow.", "r²SCAN+U can choose the wrong magnetic order, or give one to a crystal that really has none.", "A U can give moments to a compound with one d electron that really has none, as it does the metal SrVO₃, and VO₂, whose ions really pair.", "With a U, an order of the d orbitals can distort a crystal far more than it really does."], "caution": "The crystal's structure or ground state is in some doubt; see the notes after the results.", "structure": {"cell": {"a": 10.189, "b": 17.669, "c": 8.97, "beta": 90.79}, "sites": [["Pb", "4a", 0, 0.037, 0], ["Pb", "4a", 0.0759, 0.2686, 0.0163], ["Pb", "4a", 0.1941, 0.3079, 0.5105], ["V", "4a", 0.1951, 0.4643, 0.169], ["V", "4a", 0.2387, 0.1172, 0.6732], ["V", "4a", 0.3456, 0.1494, 0.1768], ["V", "4a", 0.4269, 0.3329, 0.8905], ["O", "4a", 0.0915, 0.4937, 0.7625], ["O", "4a", 0.3348, 0.0764, 0.2712], ["O", "4a", 0.3558, 0.0854, 0.7654], ["F", "4a", 0.0173, 0.0998, 0.283], ["F", "4a", 0.0742, 0.1786, 0.5186], ["F", "4a", 0.0984, 0.0689, 0.763], ["F", "4a", 0.0992, 0.419, 0.0256], ["F", "4a", 0.1889, 0.201, 0.7742], ["F", "4a", 0.1985, 0.3705, 0.2596], ["F", "4a", 0.2025, 0.1366, 0.0494], ["F", "4a", 0.2147, 0.0485, 0.5277], ["F", "4a", 0.2439, 0.457, 0.5438], ["F", "4a", 0.2451, 0.2196, 0.2695], ["F", "4a", 0.2796, 0.3439, 0.7692], ["F", "4a", 0.3322, 0.182, 0.5488], ["F", "4a", 0.3403, 0.2677, 0.0111], ["F", "4a", 0.3502, 0.4823, 0.2692], ["F", "4a", 0.3679, 0.4125, 0.0135], ["F", "4a", 0.4258, 0.3335, 0.4831], ["F", "4a", 0.4585, 0.1264, 0.0323], ["F", "4a", 0.4869, 0.1977, 0.2667], ["F", "4a", 0.4866, 0.2523, 0.7767]], "relaxed_in": "r²SCAN+U (U = 1 eV on V)", "starting_structure": "a calculated one from the Materials Project"}, "values": {"filled_shells": {"Pb 6s": {"electrons_per_atom": 1.9, "centre_eV": -5.42, "lower_mark_eV": -7.7, "upper_mark_eV": -1.8}, "Pb 6p": {"electrons_per_atom": 0.6, "centre_eV": -4.85, "lower_mark_eV": -6.0, "upper_mark_eV": -3.0}, "V 3d": {"electrons_per_atom": 2.7, "centre_eV": -4.66, "lower_mark_eV": -5.9, "upper_mark_eV": -1.9}, "O 2p": {"electrons_per_atom": 4.3, "centre_eV": -3.12, "lower_mark_eV": -4.8, "upper_mark_eV": -2.2}, "F 2p": {"electrons_per_atom": 5.5, "centre_eV": -4.08, "lower_mark_eV": -5.8, "upper_mark_eV": -2.6}}, "shares_within_0.3_eV_of_the_valence_band_top_percent": {"V 3d": 68, "F 2p": 28, "Pb 6p": 1, "Pb 6s": 1, "the rest": 2}, "shares_within_0.3_eV_of_the_conduction_band_bottom_percent": {"V 3d": 80, "F 2p": 16, "Pb 6p": 1, "the rest": 2}, "shares_of_the_highest_filled_state_percent": {"V 3d": 67, "F 2p": 30, "Pb 6s": 1, "Pb 6p": 1, "the rest": 2}, "shares_of_the_lowest_empty_state_percent": {"V 3d": 80, "F 2p": 17, "Pb 6p": 2, "the rest": 2}, "other_spins_edge_below_the_valence_band_top_eV": 1.77, "other_spins_edge_above_the_conduction_band_bottom_eV": 0.24, "top_and_bottom_have_opposite_spins": false}, "ground_state": {"method": "r²SCAN+U", "program": "our DFT code", "energy_above_hull_meV_per_atom": 0, "magnetic_order": "ferromagnetic", "kind_of_order_is_decided_in_this_method": false}, "notes_on_the_results": {"notes": ["The remaining notes are on the crystal's structure and ground state.", "The crystal's relaxation began in space group P31c with 58 atoms in the primitive cell, and didn't keep that symmetry.", "The magnetic order is undecided, since the lowest states are too close to rank with confidence. The spins lie 7.4 Å or more apart and hardly couple, so they would be paramagnetic at all but the lowest temperatures.", "The electrons with a U may settle in several states, and this is the lowest that a search found in this cell."]}, "run_times": {"this_property": ["Our DFT code, r²SCAN+U single point with density of states (58 atoms, 3×3×3 k-mesh, 7×7×7 k-mesh for the density of states, spin-polarised): 22 min on 16 vCPUs (AMD EPYC)."]}}